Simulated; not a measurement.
{"formula": "V4CP2", "space_group": "P-62m", "property": "electric field gradients and quadrupole couplings", "method": {"name": "r²SCAN", "program": "dft", "known_error": "In our tests on 74 crystals, none a known magnet or with a U, 83 quadrupole couplings lay typically 10% from the measured ones, but small ones can be far off, and in four salts with nearly degenerate d orbitals Fe's Mössbauer splittings were mostly 1.6 to 3 times too large."}, "notes": ["The gradients are for atoms at rest. Vzz is the tensor's principal value of largest size. A coupling is the size of eQVzz/h, for the isotope's tabulated quadrupole moment Q (Stone, IAEA, INDC(NDS)-0833, 2021). A site's number counts its element's sites in the structure's order.", "The gradients are those of the magnetic state, whose order, uneven filling of the orbitals or slight distortion can give a site a gradient or an asymmetry that the structure's symmetry forbids. Where it makes a site's atoms differ, the largest is given. An NQR line leaves out the hyperfine field of that order, which would split it."], "caution": "Some of these results are doubtful; see the notes after them.", "structure": {"cell": {"a": 9.488, "c": 3.15}, "sites": [["V", "3f", 0.186, 0, 0], ["V", "3f", 0.4665, 0, 0], ["V", "6k", 0.2077, 0.7559, 0.5], ["C", "3g", 0.3304, 0, 0.5], ["P", "1b", 0, 0, 0.5], ["P", "2c", "1/3", "2/3", 0], ["P", "3f", 0.7175, 0, 0]], "relaxed_in": "r²SCAN", "starting_structure": "a calculated one from the Materials Project"}, "values": {"sites": {"V1": {"Vzz_1e21_V_per_m2": -0.68, "asymmetry": 0.57, "Vzz_axis": "at right angles to c", "isotope": "51V", "quadrupole_coupling_size_MHz": 0.85, "highest_NQR_line_MHz": 0.176}, "V2": {"Vzz_1e21_V_per_m2": 6.24, "asymmetry": 0.4, "Vzz_axis": "at right angles to c", "isotope": "51V", "quadrupole_coupling_size_MHz": 7.85, "highest_NQR_line_MHz": 1.66}, "V3": {"Vzz_1e21_V_per_m2": -3.6, "asymmetry": 0.16, "Vzz_axis": "at right angles to c (towards a neighbouring C)", "isotope": "51V", "quadrupole_coupling_size_MHz": 4.52, "highest_NQR_line_MHz": 0.966}, "C": {"Vzz_1e21_V_per_m2": 0.56, "asymmetry": 0.95}, "P1": {"Vzz_1e21_V_per_m2": 0.29, "asymmetry": 0.0}, "P2": {"Vzz_1e21_V_per_m2": -3.36, "asymmetry": 0.0}, "P3": {"Vzz_1e21_V_per_m2": -1.14, "asymmetry": 0.58}}}, "ground_state": {"method": "r²SCAN", "program": "dft", "energy_above_hull_meV_per_atom": 0, "magnetic_order": "ferromagnetic", "kind_of_order_is_decided_in_this_method": false}, "notes_on_the_results": {"notes": ["By Löwdin's projections, V1's d orbitals hold 4.05 electrons, and dxy + dx²−y² − (dxz + dyz)/2 − dz² is +0.01, with z along the axis of Vzz; V2's d orbitals hold 3.97 electrons, and dxy + dx²−y² − (dxz + dyz)/2 − dz² is +0.07, with z along the axis of Vzz; V3's d orbitals hold 4.09 electrons, and dxy + dx²−y² − (dxz + dyz)/2 − dz² is −0.03, with z along the axis of Vzz. These counts move charge from anions to cations, so they compare only between sites with like neighbours, and to about 0.03 electron. A positive imbalance makes Vzz more positive, but uneven p orbitals, which aren't counted, often outweigh it.", "At C, P1, P2 and P3, a coarser mesh of k-points may change the gradient by up to a quarter, or by 0.04 × 10²¹ V/m² where it is small.", "Where the asymmetry is near 1, Vzz's sign and axis say little.", "The remaining notes are on the crystal's structure and ground state.", "The magnetic order is undecided, since the lowest states are too close to rank with confidence. DFT often gives a metal weak moments that the real one lacks, so this one's may not be real."]}, "run_times": {"this_property": ["r²SCAN single point with electric field gradients, 2 runs (21 atoms, spin-polarised): 2.2 min (432 k-points) and 3.5 min (980 k-points) on 16 vCPUs (AMD EPYC).", "r²SCAN single point (21 atoms, 432 k-points, spin-polarised): 1.9 min on 16 vCPUs (AMD EPYC).", "Together these used 2.0 vCPU-hours."]}}